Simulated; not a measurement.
{"material": "BaIrIn4", "space_group": "Pmma (51)", "method": "Plane-wave PAW DFT in our DFT code, on a perfect, fully ordered crystal, which may really be disordered, or stable only at another pressure or temperature. The main method, r²SCAN, relaxed it at 0 K within its space group, and searched its primitive cell for a lower electronic or magnetic state. Its Fermi surface is in r²SCAN, PBEsol, LAK (the meta-GGA of Lebeda, Aschebrock and Kümmel), HSE06 and r²SCAN with spin–orbit coupling, all from that structure and any moments, with no further search. Spin–orbit coupling is left out unless it's named. The interpolated bands were cut into sheets at a row of energies, for a thermal mean at 295 K, and Chambers's formula was summed over the electrons' semiclassical orbits on them, without magnetic breakdown. Except in any section on phonons, the scattering isn't calculated. Every state is assumed to have either the same mean free path λ or the same relaxation time, whose size then cancels from the weak-field Hall coefficient. In PBEsol, HSE06 and r²SCAN with spin–orbit coupling the sheets are the program's coarser ones, since the run with the usual ones failed. The Hall tensors for assumed scattering in PBEsol, HSE06 and r²SCAN with spin–orbit coupling, at 295 K, and any bands' parts of them, come instead from further runs, in which our own code summed the weak-field limit of Chambers's formula over the sheets' triangles, with no orbits. Those sheets were cut at the usual accuracy, though in PBEsol, HSE06 and r²SCAN with spin–orbit coupling without the program's optional refinement.", "definitions": "The Hall tensor R is that of E = (R B) × J, and is negative for electrons. Its mean is a third of its trace. The Hall density is 1/|eR|, from that mean, and counts the carriers only for a single round pocket. ρλ is the resistivity times an equal path, and its mean is that of the mean conductivity. The Hall mobility is the size of the mean R over the mean resistivity, so in an anisotropic metal it mixes directions. It's left out where the anisotropy is extreme, or puts it above the mobility for every choice of axes. The ballistic conductance is per area of the named plane. x lies along a, y in the plane of a and b, and z at right angles to both.", "tests": "Our tests, as shares of a Hall tensor's largest component (or of 0.5e-10 m³/C, if that is more), for assumed scattering: in the main method, finer meshes and sheets moved about 4,000 metals' tensors at 0 K by a median 0.3%, about one in 100 by over 10%, and the worst by 56%. Our own sum over the triangles stands in for the orbits where the usual sheets failed, where ρλ differs over tenfold between directions, or where the tensors at 0 and 295 K lie very far apart. In PBEsol, VASP with BoltzTraP2 repeated 131 cells of up to 8 atoms within a median 2.5% for equal paths and 5% for equal times, though a tenth were over about 20% off, and the worst 73%. The finer settings moved the mean transverse magnetoresistance at 100 T nm by a median 0.3% of itself and up to 20%, where it's over 0.001%. HSE06's k-mesh is twice as coarse as the others', and neither it nor the phonons' meshes were tested.", "lab_check": "Our Hall coefficients missed their lab check, which was fixed beforehand for equal paths. In 15 nonmagnetic compounds at room temperature, two of them silicides and none an aluminide, the main method's differed from the measured ones by a median 59%, with one sign wrong, and 5 of 14 elements' signs were wrong too. For equal times the compounds' differed by 57%, with no sign wrong. With the phonons' own scattering they differed by 39%, with no sign wrong, in the 14 that gave a value. Most of the measurements are of films or were read off figures, and three doubtful ones were left out. Other studies of three of our worst misses, which we looked for only afterwards, differ from those used by up to tenfold and lie nearer to ours, so these figures may overstate our errors up to twofold.", "series": ["Crystals in Pmma with 2+2+4 In, 2 Ir and 2 X in the primitive cell: Hall coefficients"], "doubts": ["Some of these results are doubtful; see the notes after them."], "with_the_phonons'_scattering": "Its phonons weren't calculated, so its stability is unchecked too.", "Hall_coefficient_at_295_K_for_assumed_scattering_1e-10_m3_C": {"r²SCAN": {"equal_mean_free_paths": {"field along a": 7.8, "field along b": 14.7, "field along c": 9.47, "mean": 10.7}, "equal_relaxation_times": {"field along a": 9.6, "field along b": 16.0, "field along c": 7.38, "mean": 11.0}}, "PBEsol": {"equal_mean_free_paths": {"field along a": 8.76, "field along b": 15.7, "field along c": 9.55, "mean": 11.3}, "equal_relaxation_times": {"field along a": 10.4, "field along b": 15.5, "field along c": 7.93, "mean": 11.3}}, "LAK": {"equal_mean_free_paths": {"field along a": 8.06, "field along b": 14.1, "field along c": 9.69, "mean": 10.6}, "equal_relaxation_times": {"field along a": 9.83, "field along b": 15.7, "field along c": 7.4, "mean": 11.0}}, "HSE06": {"equal_mean_free_paths": {"field along a": 7.61, "field along b": 14.2, "field along c": 9.28, "mean": 10.4}, "equal_relaxation_times": {"field along a": 8.79, "field along b": 14.4, "field along c": 7.08, "mean": 10.1}}, "r²SCAN with spin–orbit coupling": {"equal_mean_free_paths": {"field along a": 8.28, "field along b": 17.8, "field along c": 8.14, "mean": 11.4}, "equal_relaxation_times": {"field along a": 9.91, "field along b": 19.1, "field along c": 5.67, "mean": 11.6}}}, "its_mean_for_equal_paths": {"sign": "All 5 methods with a value have it positive, though they share that assumption.", "range_across_methods_1e-10_m3_C": 1.0, "as_percent_of_their_mean_size": 9.2}, "from_that_mean": {"r²SCAN": {"sign": "as of holes", "Hall_density_1e22_per_cm3": 0.585, "Hall_density_per_atom": 0.15, "Hall_mobility_for_each_nm_of_path_cm2_V_s": 3.76}, "PBEsol": {"sign": "as of holes", "Hall_density_1e22_per_cm3": 0.551, "Hall_density_per_atom": 0.141, "Hall_mobility_for_each_nm_of_path_cm2_V_s": 4.09}, "LAK": {"sign": "as of holes", "Hall_density_1e22_per_cm3": 0.587, "Hall_density_per_atom": 0.151, "Hall_mobility_for_each_nm_of_path_cm2_V_s": 3.76}, "HSE06": {"sign": "as of holes", "Hall_density_1e22_per_cm3": 0.602, "Hall_density_per_atom": 0.154, "Hall_mobility_for_each_nm_of_path_cm2_V_s": 3.71}, "r²SCAN with spin–orbit coupling": {"sign": "as of holes", "Hall_density_1e22_per_cm3": 0.547, "Hall_density_per_atom": 0.14, "Hall_mobility_for_each_nm_of_path_cm2_V_s": 3.76}}, "by_band_in_r²SCAN_for_equal_paths": {"about": "The bands near the Fermi level, upwards in energy, but for those with next to no part. Two that a screw axis sticks together on a face of the zone count as one.", "bands": [{"percent_of_the_conductivity": 33.6, "part_of_the_mean_Hall_coefficient_1e-10_m3_C": 9.88}, {"percent_of_the_conductivity": 66.4, "part_of_the_mean_Hall_coefficient_1e-10_m3_C": 0.784}]}, "magnetoresistance": {"about": "The rise of the resistivity in a field, in % and to no finer than 0.001, for equal paths. It depends only on the field times the path. A mean is over fields and currents along x, y and z. These values have no lab check.", "transverse_mean": {"r²SCAN": {"100 T nm": 2.0, "1000 T nm": 63.0}, "PBEsol": {"100 T nm": 2.1, "1000 T nm": 63.0}, "LAK": {"100 T nm": 1.9, "1000 T nm": 61.0}, "HSE06": {"100 T nm": 2.1, "1000 T nm": 61.0}, "r²SCAN with spin–orbit coupling": {"100 T nm": 2.6, "1000 T nm": 77.0}}, "longitudinal_mean": {"r²SCAN": {"100 T nm": 0.51, "1000 T nm": 10.0}, "PBEsol": {"100 T nm": 0.54, "1000 T nm": 11.0}, "LAK": {"100 T nm": 0.49, "1000 T nm": 9.8}, "HSE06": {"100 T nm": 0.52, "1000 T nm": 9.9}, "r²SCAN with spin–orbit coupling": {"100 T nm": 0.41, "1000 T nm": 9.0}}, "in_r²SCAN_at_100_T_nm": {"field along x": {"current along x": 0.61, "current along y": 0.82, "current along z": 1.4}, "field along y": {"current along x": 2.6, "current along y": 0.36, "current along z": 2.0}, "field along z": {"current along x": 3.6, "current along y": 1.6, "current along z": 0.55}}}, "Fermi_surface": {"r²SCAN": {"rho_lambda_1e-16_ohm_m2": {"along a": 30.7, "along b": 20.8, "along c": 39.9, "mean": 28.4}, "mean_speed_1e5_m_s": 6.59, "ballistic_conductance_1e15_S_m2": {"(001)": 0.196, "(100)": 0.236, "(010)": 0.31, "(110)": 0.304, "(101)": 0.23, "(011)": 0.298, "(111)": 0.295}}, "PBEsol": {"rho_lambda_1e-16_ohm_m2": {"along a": 28.6, "along b": 20.8, "along c": 39.6, "mean": 27.7}, "mean_speed_1e5_m_s": 6.1, "ballistic_conductance_1e15_S_m2": {"(001)": 0.201, "(100)": 0.249, "(010)": 0.313, "(110)": 0.31, "(101)": 0.239, "(011)": 0.3, "(111)": 0.3}}, "LAK": {"rho_lambda_1e-16_ohm_m2": {"along a": 30.6, "along b": 20.8, "along c": 39.4, "mean": 28.2}, "mean_speed_1e5_m_s": 6.73, "ballistic_conductance_1e15_S_m2": {"(001)": 0.198, "(100)": 0.236, "(010)": 0.311, "(110)": 0.304, "(101)": 0.231, "(011)": 0.3, "(111)": 0.296}}, "HSE06": {"rho_lambda_1e-16_ohm_m2": {"along a": 30.0, "along b": 20.8, "along c": 38.8, "mean": 28.0}, "mean_speed_1e5_m_s": 7.37, "ballistic_conductance_1e15_S_m2": {"(001)": 0.201, "(100)": 0.24, "(010)": 0.311, "(110)": 0.306, "(101)": 0.235, "(011)": 0.3, "(111)": 0.298}}, "r²SCAN with spin–orbit coupling": {"rho_lambda_1e-16_ohm_m2": {"along a": 37.1, "along b": 21.1, "along c": 40.6, "mean": 30.3}, "mean_speed_1e5_m_s": 6.01, "ballistic_conductance_1e15_S_m2": {"(001)": 0.193, "(100)": 0.2, "(010)": 0.299, "(110)": 0.29, "(101)": 0.21, "(011)": 0.289, "(111)": 0.282}}}, "at_0_K": {"Hall_coefficient_1e-10_m3_C": {"r²SCAN": {"equal_mean_free_paths": {"field along a": 7.86, "field along b": 14.9, "field along c": 9.19, "mean": 10.6}, "equal_relaxation_times": {"field along a": 9.58, "field along b": 16.3, "field along c": 7.24, "mean": 11.0}}}, "largest_change_of_a_component_with_finer_meshes_and_sheets_in_r²SCAN": {"equal_mean_free_paths": {"1e-10_m3_C": 0.035, "percent_of_the_largest_component": 0.2}, "equal_relaxation_times": {"1e-10_m3_C": 0.03, "percent_of_the_largest_component": 0.2}}}, "copper_calculated_likewise": {"Hall_coefficient_at_295_K_1e-10_m3_C": {"with_the_phonons'_scattering": {"r²SCAN": -0.399, "PBEsol": -0.389, "RPBE": -0.477}, "equal_mean_free_paths": {"r²SCAN": -0.357, "PBEsol": -0.358, "LAK": -0.35, "HSE06": -0.375}, "equal_relaxation_times": {"r²SCAN": -0.452, "PBEsol": -0.453, "LAK": -0.444, "HSE06": -0.472}}, "transverse_magnetoresistance_at_100_T_nm_percent": {"r²SCAN": 0.027, "PBEsol": 0.027, "LAK": 0.027, "HSE06": 0.028}}, "structure_in_r²SCAN": {"conventional_cell": {"lengths_A": [8.6959, 4.4188, 8.0131], "angles_deg": [90.0, 90.0, 90.0]}, "primitive_vectors_A": [[8.6959, 0.0, 0.0], [0.0, 4.4188, 0.0], [0.0, 0.0, 8.0131]], "fractional_sites": [["Ba", 0.25, 0.0, 0.395], ["Ba", 0.75, 0.0, 0.605], ["Ir", 0.25, 0.0, 0.8188], ["Ir", 0.75, 0.0, 0.1812], ["In", 0.0, 0.0, 0.0], ["In", 0.5, 0.0, 0.0], ["In", 0.25, 0.5, 0.0565], ["In", 0.75, 0.5, 0.9435], ["In", 0.0695, 0.5, 0.7054], ["In", 0.4305, 0.5, 0.7054], ["In", 0.9305, 0.5, 0.2946], ["In", 0.5695, 0.5, 0.2946]]}, "notes_on_the_results": {"doubts": ["In HSE06 the program warned of a possible lower state, with a gap or unpaired spins, though true metals can get that warning too. None was searched for."]}, "run_times": ["r²SCAN relaxation of the crystal, with a search for lower electronic states, in our DFT code (12 atoms): 599 s on 32 vCPUs (Intel Xeon).", "r²SCAN Fermi sheets at 295 K, with their orbits in a magnetic field, in our DFT code (12 atoms): 361 s on 16 vCPUs (Intel Xeon).", "r²SCAN Fermi sheets at 0 K, with their orbits in a magnetic field, in our DFT code, 2 runs (12 atoms): 67 to 127 s each on 16 vCPUs (AMD EPYC 9755, Intel Xeon).", "PBEsol Fermi sheets at 295 K, with their orbits in a magnetic field, in our DFT code, in which at least one calculation stopped for want of memory: 70 s on 16 vCPUs (AMD EPYC).", "PBEsol Fermi sheets at 295 K, with their orbits in a magnetic field, in our DFT code (12 atoms): 72 s on 16 vCPUs (Intel Xeon).", "LAK Fermi sheets at 295 K, with their orbits in a magnetic field, in our DFT code (12 atoms): 202 s on 16 vCPUs (Intel Xeon).", "HSE06 Fermi sheets at 295 K, with their orbits in a magnetic field, in our DFT code, in which at least one calculation stopped for want of memory: 283 s on 16 vCPUs (Intel Xeon).", "HSE06 Fermi sheets at 295 K, with their orbits in a magnetic field, in our DFT code (12 atoms): 59 s on 16 vCPUs (Intel Xeon).", "r²SCAN with spin–orbit coupling Fermi sheets at 295 K, with their orbits in a magnetic field, in our DFT code, in which at least one calculation stopped for want of memory: 248 s on 16 vCPUs (Intel Xeon).", "r²SCAN with spin–orbit coupling Fermi sheets at 295 K, with their orbits in a magnetic field, in our DFT code (12 atoms): 215 s on 16 vCPUs (Intel Xeon).", "PBEsol Fermi sheets at 295 K, for the sum over their triangles, in our DFT code (12 atoms): 38 s on 16 vCPUs (AMD EPYC).", "HSE06 Fermi sheets at 295 K, for the sum over their triangles, in our DFT code (12 atoms): 119 s on 16 vCPUs (Intel Xeon).", "r²SCAN with spin–orbit coupling Fermi sheets at 295 K, for the sum over their triangles, in our DFT code (12 atoms): 336 s on 16 vCPUs (AMD EPYC)."]}